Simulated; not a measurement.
{"formula": "Cs2RuO3", "space_group": "P-62c", "property": "magnetic ordering temperature, exchange couplings and magnons", "method": {"name": "r²SCAN+rVV10 fit to collinear orders' energies, with a classical Monte Carlo", "program": "The DFT code and UppASD 6.0.2", "known_error": "On insulators in our tests, it came within a quarter of the measured ordering temperature for 8 of 17, and was mostly too high."}, "notes": ["These values belong to the calculated collinear order, which may well not be the real one, and another order would have others.", "The couplings are from the energies of collinear orders, with the relaxed crystal held. 11 runs were made, in cells of up to 24 atoms. The k-meshes have 18 to 48 points.", "The Curie–Weiss temperature is much rougher than an ordering temperature, and can have the wrong sign where couplings compete.", "A coupling's neighbours are the number of such pairs that an atom of its first site has, on average.", "With the same couplings, quantum spins S would have mean-field and Curie–Weiss temperatures (S + 1)/S times as large as these classical ones.", "The remaining notes are on the crystal's structure and ground state.", "Without a U, the gap in r²SCAN+rVV10 of a compound with moments on an open d shell can be several times too narrow.", "r²SCAN+rVV10 can choose the wrong magnetic order, or give one to a crystal that really has none."], "caution": "Some of these results are doubtful; see the notes after them.", "structure": {"cell": {"a": 6.787, "c": 8.014}, "sites": [["Cs", "2a", 0, 0, 0], ["Cs", "2c", "1/3", "2/3", 0.25], ["Ru", "2d", "2/3", "1/3", 0.25], ["O", "6h", 0.3719, 0.1347, 0.25]], "relaxed_in": "r²SCAN+rVV10", "starting_structure": "a calculated one, made by putting other elements into a structure from the Materials Project or the Crystallography Open Database and relaxing it with the learned potential PET-OMat"}, "values": {"neel_temperature_K": 3.5, "mean_field_temperature_K": 4.4, "curie_weiss_temperature_K": -5.4, "model_keeps_the_order": true, "magnon_bandwidth_meV": 1.3, "mean_spins_with_what_they_induce_μB": {"Ru": 2.0}, "chief_couplings": [{"pair": "Ru–Ru", "distance_Å": 5.6, "neighbours": 6, "spins": "opposed", "J_meV": -0.02}, {"pair": "Ru–Ru", "distance_Å": 6.79, "neighbours": 6, "spins": "parallel", "J_meV": 0.0}, {"pair": "Ru–Ru", "distance_Å": 8.01, "neighbours": 2, "spins": "parallel", "J_meV": -0.07}, {"pair": "Ru–Ru", "distance_Å": 8.8, "neighbours": 6, "spins": "opposed", "J_meV": -0.19}]}, "ground_state": {"method": "r²SCAN+rVV10", "program": "dft", "energy_above_hull_meV_per_atom": 25, "magnetic_order": "antiferromagnetic"}, "notes_on_the_results": {"notes": ["They are fitted to E = −Σ J e·e over pairs of unit vectors, so a positive J favours parallel spins. There are 4 couplings, out to 8.8 Å, which take in those of longer bonds. The fit misses the energies by 0.00 meV per spin, where those energies span 1.3 meV per spin.", "All of one atom's couplings add up to: Ru +1.13 meV. In such a sum each counts as positive where it favours this order. In the model, parallel spins lie 1.3 meV per spin above this order, with the structure held.", "In the model this order is stable against every small turn, so no spiral, canting or other order lies lower.", "The order's stiffness depends on distant couplings, which stand in for all longer ones, so the Monte Carlo's figure is rough.", "The magnons are from linear spin-wave theory without anisotropy, and long waves travel at 1.0 km/s in the fastest direction and 0.56 in the slowest. But the long waves depend too much on distant couplings for that to be given as a value.", "The remaining notes are on the crystal's structure and ground state.", "The ground state leaves out spin–orbit coupling, which is strong on Ru, and can change or remove the moments, and with them the order and any gap."]}, "run_times": {"this_property": ["r²SCAN+rVV10 single point, 2 runs (12 atoms, 48 k-points, spin-polarised): 11 to 20 s each on 4 vCPUs.", "r²SCAN+rVV10 single point, 9 runs (24 atoms, spin-polarised): from 7 s (24 k-points) to 27 s (18 k-points) on 16 vCPUs, summing to 1.9 min.", "UppASD, classical Heisenberg Monte Carlo temperature scan with the model's ground state and spin waves (2 spins and 20 couplings per cell, supercells of some thousands of spins): 21 s on 16 vCPUs (AMD EPYC).", "Together these used 38 vCPU-minutes."]}}